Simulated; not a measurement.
{"step": "Ru(acac)3* → Ru(CH3C(O)CHC(CH2)O)(acac)2* + H*", "covered_by": "acac*, 2 in the cell, or 1.2 a nm²", "abbreviations": {"acac": "acetylacetonate, C5H7O2"}, "face": "Ru(10-15)", "about": "Part of a network of reactions for the thermal atomic layer deposition of Ru on itself. The slab was cut from the crystal at rev-vdW-DF2's lattice (a = 2.711, c = 4.276 Å), and is 7.2 Å thick, with its lowest 50% of atoms held. It has narrow (0001) terraces, between steps of both close-packed sorts. In rev-vdW-DF2's tests of this slab with Cl, CO and an adatom, a finer k-mesh than the energies' moved an energy of adsorption by up to 0.01 eV (0.6%), a wider cell (where the site was the same) by 0.01 eV (0.6%), and more held layers by 0.13 eV (7.0%), where the percentages are of those energies' mean size.", "method": "Plane-wave PAW DFT in our DFT code. rev-vdW-DF2 made the structures and vibrations, from starts that learned potentials proposed, and r²SCAN+rVV10, optB88-vdW and RPBE are single points on those structures. optB88-vdW is close kin to rev-vdW-DF2, so their agreement shows little. RPBE has no dispersion, so it binds large fragments too weakly, to the slab and to each other. A star marks what is adsorbed. Energies are electronic, with no zero-point energy unless they say so. PET-MAD ran with D3 dispersion. The slab is Ru100, with its lowest 50 atoms held, in a cell of 1.69 nm² by 27.5 Å, with a dipole correction. Its k-mesh is 2×2 shifted for structures and 2×2 shifted for energies, which are extrapolated from a Gaussian smearing of 0.2 eV. Each energy had a search for lower electronic states. rev-vdW-DF2's also tested for a magnet, and the other methods have spin only where it found one. In a bond or a structure the slab's atoms are marked (s) and the layer's (l), and z is from the slab's highest atom under the layer alone. Atoms count as bonded within 1.22 times the sum of their covalent radii plus 0.1 Å, and hollows of different stacking aren't told apart. Wavenumbers are with the slab held still, so by the reduced mass the stretch of a bond to one of its atoms is too low, by up to about half where that atom is much the lighter. The layer is held still too, so the stretch of a heavy atom's bond to one of its light atoms can be several times too low. The layer's copies are spectators, and whatever the equation names is added to them. Every structure has that same count, which stay whole on the slab but are arranged anew, and its energy is taken against the layer alone, as its own search arranged it, which needn't be the lowest way. What is added can squeeze the spectators into the rest of a small cell, which can cost more than on a wide face at this coverage. Only a metal atom that is added, bare or in a complex, may bond to spectators, and not if one of its ligands is their like. Any other bond to one counts as another species, and so as another step. Whether such a layer would form, or last at a process's temperature, isn't tested here. Each reactant and product is at its lowest found, in a cell of its own with the whole layer. But Ru(acac)3* was sought by landing the free molecule, so a lower form may lie behind a barrier. A path may pass through such a form, and the values still count from the given one.", "the_layer_alone_in_rev-vdW-DF2": {"copies_by_their_bonds": {"O to 2 Ru (×2)": 1, "C to 1 Ru (×2); O to 1 Ru (×2)": 1}}, "search": "The learned potential PET-MAD began 18 scans and 40 guesses with the bonds half made, tried tops in 64 further arrangements of the spectators, and refined the lowest. DFT tried 1 of its lowest paths, and a lower one may exist. Moves between sites, of the spectators too, are taken to be faster than the step.", "known_errors": ["Against 15 barriers of small molecules on Ru, Rh, Ir and NiAl, derived from measurements (three are those of functionals that match molecular beams, one of them RPBE), the mean absolute error was 0.41 eV (46% of the mean size) in rev-vdW-DF2, 0.50 (55%) in r²SCAN+rVV10, 0.35 (39%) in optB88-vdW and 0.16 (18%) in RPBE. On average rev-vdW-DF2 put the 7 from the gas 0.56 eV (77%) too low, the 5 splittings on the surface 0.29 eV (31%) too low and the 3 recombinations 0.28 eV (22%) too high. In rev-vdW-DF2, 29 differences between them of over 0.2 eV (0.87 on average) were 58% off, and 86% had the right sign. So rev-vdW-DF2 missed our pass mark (0.2 eV and 25%, with differences under 50% off and 85% right in sign). RPBE met it. Trends between faces are barely tested. No measured case had a halogen, a precursor or a large ligand, or was on Mo or a silicide.", "In all 26 whole reactions that were checked against tabulated enthalpies (of metal halides, carbonyls and RuO₄), all four methods put the way from the gaseous precursor to the film too far uphill, by a mean 1.6 to 1.9 eV a molecule (47% to 57% of the mean size). Their spread doesn't show this error, and how it's shared among the steps is unknown.", "That check is of clean faces. Among spectators only two values were checked, water's binding among O on Ru and CO's barrier to burning among O on Rh (with 0.44 of a layer, against the measured 0.5), and the mean absolute error was 0.18 eV (20% of the mean size) in rev-vdW-DF2, 0.33 (37%) in r²SCAN+rVV10, 0.18 (21%) in optB88-vdW and 0.27 (30%) in RPBE. These are too few for a pass.", "A lower arrangement may exist. A fragment that is no step's reactant has seldom had such a start.", "Of 161 random states and tops on covered faces, a search twice as long from another seed found one lower by over 0.1 eV for 29 (18%), by 1.12 eV at most, and only a higher one for 25. It found one for 1 of the 2 that had none.", "In 14 random cases with no spin in the narrower cells, VASP's r²SCAN+rVV10 gave the saddles' heights over their two ends within 0.008 eV of this program's on average (1.0% of their mean size), and 0.04 eV at worst."], "outcome": "The top is a saddle that was converged on DFT's forces, with a negative curvature along its mode. DFT relaxations from its two sides gave the structures before and after it. Those could stop at 0.05 eV/Å, so either may be a shelf and no true minimum.", "top_above_the_reactants_eV": {"covered": {"rev-vdW-DF2": 0.27, "r²SCAN+rVV10": 0.29, "optB88-vdW": 0.37, "RPBE": 0.42, "range": "0.15 eV, 44% of their mean size (0.10 eV without RPBE)"}, "clean": {"rev-vdW-DF2": 0.45, "r²SCAN+rVV10": 0.45, "optB88-vdW": 0.56, "RPBE": 0.73}}, "top_above_the_free_molecule_eV": {"covered": {"rev-vdW-DF2": -4.31, "r²SCAN+rVV10": -5.17, "optB88-vdW": -4.19, "RPBE": 1.61, "range": "6.78 eV, 177% of their mean size (0.98 eV without RPBE)", "signs": "differ, but only by RPBE's"}, "clean": {"rev-vdW-DF2": -5.15, "r²SCAN+rVV10": -5.98, "optB88-vdW": -5.07, "RPBE": -0.71}}, "rise_of_the_top_from_the_clean_face_eV": {"rev-vdW-DF2": 0.84, "r²SCAN+rVV10": 0.81, "optB88-vdW": 0.88, "RPBE": 2.32, "range": "1.51 eV, 125% of their mean size (0.07 eV without RPBE)", "signs": "agree"}, "entrance": "PET-MAD pressed the molecule through the layer onto the slab and lifted it off in several ways, and DFT relaxed only the highest point of the lowest one or two, with the height of its centre held and springs that keep its bonds from stretching far, which can raise it. A point whose layer then moved by over 0.8 Å is passed over, so the easiest way in may be lower. It lay 4.9 Å from the slab, and at -0.24 eV against the free molecule in rev-vdW-DF2. So no clear barrier over the gas was seen, but the potential may hide one further in. The layer moved by up to 0.5 Å in that relaxation, so a point further in may lie higher.", "rates": {"about": "By transition-state theory, at kT/h over the highest in free energy of the top and the two sides, with no tunnelling, diffusion or count of equivalent paths. Where two fragments meet, a constant is per site, and is to be multiplied by both coverages. The adsorbate's atoms vibrate harmonically on a rigid slab, with imaginary modes and those under 50 cm⁻¹ raised to that, which understates the entropy of what is loosely bound. They leave out the layer's own vibrations and the entropy of its arrangements. The products apart have no energy here, so no rise to them is counted.", "°C": [200, 300, 400], "forward": {"rev-vdW-DF2_zero_point_change_to_the_top_eV": -0.14, "rev-vdW-DF2_prefactor_over_the_top_at_300_°C_per_s": "3.4e+12", "log10_rate_constant_per_s": {"rev-vdW-DF2": [11.1, 11.4, 11.6], "r²SCAN+rVV10": [10.9, 11.2, 11.4], "optB88-vdW": [10.0, 10.5, 10.9], "RPBE": [9.5, 10.1, 10.5], "range": [1.6, 1.3, 1.1], "range_without_RPBE": [1.1, 0.9, 0.7]}}, "from_the_gas": {"about": "Of an ideal gas that is trapped at every collision, and then either leaves or takes this step, on 15 sites a nm². It assumes a free way to where the path begins, which may be a ready hole in the layer, so the real chance may be orders of magnitude lower.", "collisions_per_site_and_s_at_10_Pa": [4000.0, 3700.0, 3400.0], "log10_chance_per_collision_if_the_way_in_is_free": {"rev-vdW-DF2": [0.0, 0.0, 0.0], "r²SCAN+rVV10": [0.0, 0.0, 0.0], "optB88-vdW": [0.0, 0.0, 0.0], "RPBE": [-27.2, -24.5, -22.5], "range": [27.2, 24.5, 22.5], "range_without_RPBE": [0.0, 0.0, 0.0]}}}, "in_rev-vdW-DF2": {"apart": {"Ru(acac)3*": "Ru to 2 Ru; O to 1 Ru (×5); C to 1 Ru (×4)"}, "along_the_path": {"before": {"eV_against_the_top_on_the_structures_mesh": -0.28, "parting_C39–H41_Å": 1.14, "bonded": "Ru to 2 Ru; O to 1 Ru (×5); C to 1 Ru (×4)"}, "top": {"eV_against_the_top_on_the_structures_mesh": 0.0, "parting_C39–H41_Å": 1.48, "bonded": "Ru to 2 Ru; O to 1 Ru (×5); C to 1 Ru (×5); H to 1 Ru"}, "after": {"eV_against_the_top_on_the_structures_mesh": -0.76, "parting_C39–H41_Å": 2.52, "bonded": "Ru to 2 Ru; O to 1 Ru (×5); C to 1 Ru (×5); H to 3 Ru"}}, "at_the_top": {"bonds_to_the_slab_Å": {"Ru1–Ru(s)": [2.62, 2.89], "O15–Ru(s)": [2.19], "O21–Ru(s)": [2.14], "C22–Ru(s)": [2.23], "C24–Ru(s)": [2.2], "O29–Ru(s)": [1.98], "C34–Ru(s)": [2.2], "O35–Ru(s)": [2.08], "C36–Ru(s)": [2.24], "C39–Ru(s)": [2.34], "H41–Ru(s)": [1.72], "O43–Ru(s)": [2.28]}, "own_bonds_Å": {"C2–C6": 1.51, "Ru1–O7": 2.08, "C6–O7": 1.28, "C6–C8": 1.41, "C8–C10": 1.4, "C10–C11": 1.5, "Ru1–O15": 2.12, "C10–O15": 1.31, "C16–C20": 1.49, "Ru1–O21": 2.1, "C20–O21": 1.32, "C20–C22": 1.42, "C22–C24": 1.45, "C24–C25": 1.52, "C24–O29": 1.36, "C30–C34": 1.51, "Ru1–O35": 2.04, "C34–O35": 1.38, "C34–C36": 1.44, "C36–C38": 1.43, "C38–C39": 1.48, "Ru1–O43": 2.08, "C38–O43": 1.32}, "bader_charge_e": -1.41, "bader_charges_e": {"Ru1": 1.09, "C2": 0.02, "C6": 0.76, "O7": -1.07, "C8": -0.06, "C10": 0.68, "C11": -0.01, "O15": -1.1, "C16": -0.01, "C20": 0.65, "O21": -1.09, "C22": -0.12, "C24": 0.51, "C25": 0.01, "O29": -1.02, "C30": 0.04, "C34": 0.42, "O35": -1.01, "C36": -0.14, "C38": 0.65, "C39": -0.14, "O43": -1.06}, "work_function_eV": {"the_layer_alone": 4.25, "with_it": 3.44}, "wavenumbers_cm-1": "995i 49 70 80 87 95 104 110 119 127 136 148 152 159 164 170 190 211 214 231 232 234 237 249 259 269 272 284 290 295 308 325 340 340 347 368 397 400 419 427 433 439 460 468 525 530 532 570 582 586 619 627 629 652 664 730 763 795 819 843 864 891 896 911 927 975 975 985 988 995 1000 1003 1005 1009 1012 1021 1092 1112 1113 1187 1194 1206 1245 1254 1272 1329 1334 1335 1339 1344 1346 1346 1373 1375 1404 1408 1413 1413 1417 1420 1422 1427 1434 1436 1454 1455 1489 1514 1654 2891 2893 2907 2919 2950 2960 2981 2982 2992 2997 3007 3030 3032 3036 3038 3046 3057 3059 3063 3091", "to_the_nearest_spectators_Å": ["H37–O(l) 2.12", "H14–O(l) 2.21"], "structure_Å": "Ru1 0.00 0.00 1.28; C2 -0.27 -0.35 5.61; H3 -1.32 -0.67 5.67; H4 -0.05 0.34 6.43; H5 0.34 -1.26 5.73; C6 -0.02 0.25 4.25; O7 -0.32 -0.51 3.27; C8 0.56 1.53 4.16; H9 0.91 1.97 5.09; C10 0.86 2.27 3.01; C11 1.86 3.38 3.12; H12 2.86 2.91 3.13; H13 1.75 3.93 4.06; H14 1.83 4.06 2.26; O15 0.39 2.02 1.82; C16 -2.60 1.98 2.27; H17 -2.03 2.50 1.48; H18 -3.49 2.57 2.53; H19 -1.95 1.89 3.15; C20 -3.01 0.62 1.80; O21 -2.10 -0.14 1.22; C22 -4.33 0.18 2.05; H23 -4.93 0.91 2.60; C24 -4.91 -1.14 1.90; C25 -6.28 -1.30 2.52; H26 -6.86 -0.38 2.44; H27 -6.83 -2.11 2.03; H28 -6.16 -1.55 3.60; O29 -4.13 -2.26 1.87; C30 3.91 -0.89 2.81; H31 3.54 -0.76 3.84; H32 4.49 0.00 2.53; H33 4.58 -1.76 2.77; C34 2.75 -1.08 1.86; O35 1.98 0.06 1.76; C36 2.19 -2.39 1.69; H37 2.82 -3.19 2.10; C38 0.88 -2.84 1.32; C39 0.66 -4.30 1.32; H40 1.38 -4.82 1.97; H41 1.42 -4.92 0.21; H42 -0.35 -4.59 1.62; O43 -0.14 -2.06 1.04; Ru(s) 0.02 -0.46 -1.57; Ru(s) 2.04 0.57 -0.25; Ru(s) 0.68 2.91 -0.17; Ru(s) -2.59 -0.33 -0.86; Ru(s) -5.14 -0.08 -0.01; Ru(s) -3.89 -2.56 -0.07; Ru(s) 3.28 -1.76 -0.16; Ru(s) 0.03 -5.07 -0.80; Ru(s) -1.27 -2.68 -0.84; O(l) 4.52 -4.39 1.73; O(l) 2.80 5.60 0.99"}}, "notes": ["In RPBE the reactant lies above the free molecule at this structure, so barriers and rates from that state mean little there."], "run_times": ["a search for a fragment's layers with the learned potential PET-MAD (240 atoms): 7,437 s on 16 vCPUs (AMD EPYC).", "anneals by molecular dynamics, and relaxations with a learned potential, and not DFT (128 atoms): 125 s on one shared H100.", "relaxations with a learned potential, and not DFT (128 atoms): 3 s on one shared H100.", "rev-vdW-DF2 relaxation of a slab in our DFT code, 4 runs (128 atoms): 273 to 844 s each on 16 vCPUs (AMD EPYC).", "rev-vdW-DF2 single point on a slab in our DFT code, with a search for lower electronic states, 3 runs (128 to 171 atoms): 76 to 3,689 s each on 16 vCPUs (AMD EPYC, Intel Xeon).", "a search for a fragment's poses with the learned potential PET-MAD (143 atoms): 3,993 s on 16 vCPUs (Intel Xeon).", "a search for a step's saddles with the learned potential PET-MAD, 2 runs (143 to 171 atoms): 2,333 to 4,368 s each on 16 vCPUs (Intel Xeon).", "a search for a fragment's poses among spectators with the learned potential PET-MAD (171 atoms): 4,364 s on 16 vCPUs (Intel Xeon).", "rev-vdW-DF2 search for a saddle and its ends in our DFT code, with the learned potential PET-MAD choosing the steps (171 atoms): 1,947 s on 16 vCPUs (AMD EPYC).", "r²SCAN+rVV10 single point on a slab in our DFT code, with a search for lower electronic states, 2 runs (128 to 171 atoms): 462 to 518 s each on 16 vCPUs (AMD EPYC).", "optB88-vdW single point on a slab in our DFT code, with a search for lower electronic states, 2 runs (128 to 171 atoms): 91 to 203 s each on 16 vCPUs (AMD EPYC, Intel Xeon).", "RPBE single point on a slab in our DFT code, with a search for lower electronic states, 2 runs (128 to 171 atoms): 73 to 242 s each on 16 vCPUs (AMD EPYC, Intel Xeon).", "rev-vdW-DF2 force constants of an adsorbate by finite differences in our DFT code, 8 runs (171 atoms): 1,439 to 2,047 s each on 16 vCPUs (AMD EPYC, Intel Xeon)."]}